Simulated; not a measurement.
{"formula": "KYbGeSe4", "space_group": "P2_1", "property": "magnetic ground state among collinear orders", "method": {"name": "r²SCAN+rVV10", "program": "dft", "known_error": "On compounds of Ce, Yb and the actinides in our tests, it told rightly whether a magnet has a net moment or is an antiferromagnet in 29 of 41, and gave moments to 30 of 43 that have no magnetic order. Its competing phases and elements may have used any of our builds. Put on one zero, their energies agreed within 0.13 meV per atom in nine of ten, but about one magnetic run in fifty ended in another state."}, "notes": ["The moments are spins alone, and a site's is that within a sphere whose radius is about 0.4 of its atom's shortest bond.", "A label such as Se1 counts that element's sites, in the structure's order.", "The values with spin–orbit coupling rest on a further run, with no atom moved and the spins started along c. All the others leave it out.", "r²SCAN binds trivalent Yb too weakly, by about 0.6 eV for each Yb atom beyond its usual error, and divalent YbCl₂ by 0.4, in our tests against measurement. It also puts Yb's filled 4f levels too high, which narrows the gap of a compound of divalent Yb or closes it.", "r²SCAN+rVV10 can give a metal moments that are too large, or that the real one lacks, and can choose the wrong order."], "caution": "Some of these results are doubtful; see the notes after them.", "structure": {"cell": {"a": 6.743, "b": 6.885, "c": 8.793, "beta": 107.86}, "sites": [["K", "2a", 0.246, 0, 0.0584], ["Yb", "2a", 0.2368, 0.9812, 0.5563], ["Ge", "2a", 0.2201, 0.5283, 0.3233], ["Se", "2a", -0.0105, 0.7487, 0.7083], ["Se", "2a", 0.0402, 0.2699, 0.7245], ["Se", "2a", 0.422, 0.5337, 0.1516], ["Se", "2a", 0.4406, 0.5913, 0.5818]], "relaxed_in": "r²SCAN+rVV10", "starting_structure": "a guess, made by putting other elements into another crystal's structure, and relaxing or resizing it with learned potentials"}, "values": {"magnetic_order": "antiferromagnetic", "kind_of_order_is_decided_in_this_method": true, "net_moment_μB_per_formula_unit": 0.0, "site_moments_μB": {"Yb": [0.62, -0.62], "Se1": [0.03, -0.03, 0.0]}, "with_spin_orbit": {"sizes_of_spin_moments_μB": {"Yb": 0.55}}, "without_it_on_the_same_k_points": {"sizes_of_spin_moments_μB": {"Yb": 0.62}}, "list_of_orders": [{"order": "the ground state's order (spins opposed in half of the Yb–Yb pairs at 4.59 Å, half at 5.25 Å, none at 6.74 Å and half at 8.27 Å)", "energy_meV_per_magnetic_atom": -7.5}, {"order": "spins opposed in half of the Yb–Yb pairs at 4.59 Å, half at 5.25 Å, all at 6.74 Å and half at 8.27 Å", "energy_meV_per_magnetic_atom": -6.2}, {"order": "spins opposed in all of the Yb–Yb pairs at 4.59 Å, all at 5.25 Å, none at 6.74 Å and none at 8.27 Å", "energy_meV_per_magnetic_atom": -5.8}, {"order": "spins opposed in all of the Yb–Yb pairs at 4.59 Å, all at 5.25 Å, none at 6.74 Å and all at 8.27 Å", "energy_meV_per_magnetic_atom": -5.6}, {"order": "parallel spins", "energy_meV_per_magnetic_atom": 0}]}, "ground_state": {"method": "r²SCAN+rVV10", "program": "dft", "energy_above_hull_meV_per_atom": 16}, "notes_on_the_results": {"notes": ["By their coarse meshes of k-points, the list's energies can be several meV off.", "The crystal's relaxation moved far from the starting structure.", "Spins are opposed in half of the Yb–Yb pairs at 4.59 Å and in half at 5.25 Å. The spins form (011) layers 2.1 to 3.3 Å apart, two up and two down.", "This is the lowest state found from 16 collinear starts. The list's distances and energies, per Yb, are from rougher runs with fewer k-points, on the structure relaxed from parallel spins. With the full k-points, and relaxed only where that promised a gain, this state lies 6.6 meV per Yb below parallel spins. Relaxing this order promised next to no gain, so its structure is the one to which the parallel start relaxed. The list leaves out further states, from −3.2 up.", "With an open 4f shell on Yb, the crystal may really have a gap: in our tests r²SCAN left none in NaYbS₂, to which HSE06 gave 2.2 eV."]}}